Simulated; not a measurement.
{"formula": "PdCrSbO6", "space_group": "P4_2nm", "property": "Mössbauer parameters", "of": {"nucleus": "121Sb"}, "method": {"name": "r²SCAN", "program": "dft", "known_error": "In our tests its isomer shifts missed 16 measured ones by 0.5 mm/s on average, and its quadrupole couplings missed 83 measured ones of various elements, three of them Sb's, by 10% in the median."}, "notes": ["Those differ slightly, which adds to the error of any difference between the runs, and can by itself fail a check.", "The parameters are for atoms at rest. Velocities are for the γ ray of 37.13 keV. They are calculated without the U, on the structure and in the magnetic order that r²SCAN+U gave. The coupling is eQVzz, for the ground level's tabulated quadrupole moment Q of −543 mb (Stone, IAEA, INDC(NDS)-0833, 2021).", "The hyperfine field rests on the calculated magnetic order, leaves out its orbital and dipolar parts, and isn't given as a value. At Sb in Pd₂MnSb it was 15% too large (Phys. Rev. C 13, OSTI 7362589).", "The isomer shift is against InSb, from the density at the nucleus by a straight line that is fitted to the measured shifts of 16 sites. In our tests that line put InSb itself at +0.47 mm/s, and not at zero. How well it ranks similar crystals hasn't been tested.", "Spin–orbit coupling is left out, which can move the gradients at and beside Sb. In our tests it moved some heavy elements' by next to nothing, and Bi's in Bi₂Se₃ by over half.", "The gradients are those of the magnetic state, whose order, uneven filling of the orbitals or slight distortion can give a site a gradient or an asymmetry that the structure's symmetry forbids.", "Where the asymmetry is near 1, the signs and Vzz's axis say little.", "The remaining notes are on the crystal's structure and ground state.", "In our tests on oxides, the gap in r²SCAN with a U missed measured ones by 0.5 eV on average, and was about as often too wide as too narrow.", "r²SCAN+U can choose the wrong magnetic order, or give one to a crystal that really has none."], "structure": {"cell": {"a": 4.572, "c": 9.241}, "sites": [["Pd", "2a", 0, 0, 0], ["Cr", "2a", 0, 0, 0.333], ["Sb", "2a", 0, 0, 0.6658], ["O", "4c", 0.1925, 0.1925, 0.1689], ["O", "4c", 0.1924, 0.1924, 0.4993], ["O", "4c", 0.1946, 0.1946, 0.8315]], "relaxed_in": "r²SCAN+U (U = 1 eV on Cr)", "starting_structure": "a calculated one from the Alexandria database"}, "values": {"sites": {"Sb": {"isomer_shift_mm_per_s": 7.77, "quadrupole_coupling_mm_per_s": 2.46, "Vzz_1e21_V_per_m2": -5.62, "asymmetry": 0.86, "Vzz_axis": "along c", "contact_hyperfine_field_T": null}}}, "ground_state": {"method": "r²SCAN+U", "program": "dft", "energy_above_hull_meV_per_atom": 7, "magnetic_order": "antiferromagnetic"}, "notes_on_the_results": {"notes": ["At Sb the calculation gives a contact hyperfine field of size 10.2 T.", "By Löwdin's projections, Sb's valence shell holds 1.00 s and 1.75 p electrons, of which the p orbital along the axis of Vzz holds 0.58 electrons, and the two across it 0.58 each on average. These counts move charge from anions to cations, so they compare only between sites with like neighbours, and to about 0.03 electron. In our tests an imbalance of under 0.2 electron followed the gradient poorly. In a few test crystals an s electron was worth about −19 mm/s of shift, and a p electron +1."]}, "run_times": {"this_property": ["r²SCAN single point (36 atoms, 32 k-points, spin-polarised): 20 s on 4 vCPUs (AMD EPYC).", "r²SCAN single point (36 atoms, 100 k-points, spin-polarised): 23 s on 16 vCPUs (AMD EPYC).", "r²SCAN single point with electric field gradients (36 atoms, 100 k-points, spin-polarised): 25 s on 16 vCPUs (AMD EPYC).", "r²SCAN single point (36 atoms, 100 k-points, spin-polarised): 40 s on 16 vCPUs (AMD EPYC).", "Together these used 25 vCPU-minutes."]}}